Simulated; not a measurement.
{"formula": "Ga2V2O7", "space_group": "C2/c", "property": "lattice thermal conductivity", "of": {"temperature_K": 600}, "method": {"name": "the phonons' Boltzmann equation with three-phonon, four-phonon and isotope scattering but none by spins, and wave-like tunnelling between branches, on forces from r²SCAN+U", "program": "The DFT code, phono3py 4.13 and FourPhonon 1.3, with our own scripts for the force constants", "known_error": "In our test of r²SCAN near 300 K on 7 crystals with such strongly damped phonons, it was typically a factor of 1.4 from the measured value, and mostly too low. None of those was a metal or a magnet, or held hydrogen."}, "notes": ["The crystal is taken as perfectly ordered, and any mixing of its elements on one kind of site, as in a solid solution, would usually lower the conductivity, and greatly if their masses differ widely.", "The conductivity is a mean over directions, for the perfect lattice as it is at 0 K, whether or not that survives to this temperature.", "The force constants were fitted to the forces in 68 randomly displaced supercells, with Born charges found by perturbation theory with PBEsol+U, on the crystal as relaxed in that, with a U of 2.4 eV on V.", "The forces are those of the ferromagnetic state that was calculated, at 0 K. Heat that the spins carry is left out, and so is their scattering of phonons. That scattering would lower the lattice's part, above all where the spins are disordered. In our test at 300 K, MnF₂, MnO and MnTe, and NiO and Fe₂O₃ with a U, came out at 0.7 to 1.4 times their measured conductivities, but Cr₂O₃ at 3.4 times.", "The strongest bonds set the cubic forces' share, which says little of a loosely held atom.", "The carriers' medians are weighted by the heat that each mode carries, and that of the free path needn't be the product of the other two. These medians follow whichever modes still carry the heat, so more scattering can raise them.", "Branches are counted from the lowest at each wavevector.", "The phonons' mesh has 350 wavevectors, and a listed mode's share of the heat is that of all its equivalent wavevectors together. The modes nearest Γ also stand for the longer waves that the mesh misses, so their shares, and those of the lowest frequencies, depend on the mesh. The four-phonon rates are sampled at random, so the lifetime and share of a mode that is scattered mostly that way can be far off.", "Tunnelling between branches is in the conductivity, and is left out of the shares of the heat and of the medians.", "An element's sites are numbered in the order in which the structure lists them.", "The heat capacity and the diffusivity too are the vibrations' alone.", "Wavevectors q are in the reciprocal axes of the conventional cell.", "The remaining notes are on the crystal's structure and ground state.", "r²SCAN+U can choose the wrong magnetic order, or give one to a crystal that really has none.", "A U can give moments to a compound with one d electron that really has none, as it does the metal SrVO₃, and VO₂, whose ions really pair."], "caution": "Some of these results are doubtful; see the notes after them.", "structure": {"cell": {"a": 6.426, "b": 8.319, "c": 10.155, "beta": 105.02}, "sites": [["Ga", "8f", 0.0394, 0.1777, 0.4899], ["V", "8f", 0.2394, 0.4756, 0.1973], ["O", "4e", 0, 0.4998, 0.25], ["O", "8f", 0.053, 0.0263, 0.6313], ["O", "8f", 0.1882, 0.2969, 0.1085], ["O", "8f", 0.2231, 0.3423, 0.5915]], "relaxed_in": "r²SCAN+U (U = 1 eV on V)", "starting_structure": "a calculated one from the Alexandria database"}, "values": {"conductivity_W_per_m_K": 2.1, "conductivity_by_axis_W_per_m_K": {"a": 2.2, "b": 2.0, "c": 2.2}, "principal_conductivities_W_per_m_K": [2.0, 2.0, 2.4], "isotopically_pure_conductivity_W_per_m_K": 2.1, "conductivity_in_100_nm_grains_W_per_m_K": 2.0, "conductivity_by_axis_within_one_100_nm_grain_W_per_m_K": {"a": 2.1, "b": 1.9, "c": 2.1}, "frequency_below_which_heat_is_carried_in_100_nm_grains_cm-1": {"50%": 75, "90%": 420}, "percent_of_heat_by_the_lowest_three_branches_in_100_nm_grains": 52, "lattice_thermal_diffusivity_mm2_per_s": 0.67, "isochoric_heat_capacity_MJ_per_m3_K": 3.18, "heat_carriers": {"median_free_path_nm": 4.5, "median_speed_km_per_s": 2.9, "median_lifetime_ps": 1.4, "percent_of_heat_capacity_that_carries_half_the_heat": 0.83}, "frequency_below_which_heat_is_carried_cm-1": {"50%": 68, "90%": 381}, "percent_of_heat_by_frequency_cm-1": {"0 to 100": 65, "100 to 200": 17, "200 to 300": 5, "300 to 400": 4, "400 to 500": 2, "500 to 600": 1, "600 to 700": 2, "over 700": 3}, "percent_of_heat_by_branch": {"1": 18, "2": 25, "3": 14, "4": 5, "5": 2, "6": 3, "7 to 66": 33}, "modes_that_carry_the_most_heat": [{"branch": 2, "at": "q = (0, 1/5, 0)", "equivalent_wavevectors": 2, "frequency_cm-1": 30, "speed_km_per_s": 3.7, "lifetime_ps": 15, "percent_of_heat": 3.4}, {"branch": 3, "at": "q = (0, 0, 1/5)", "equivalent_wavevectors": 2, "frequency_cm-1": 51, "speed_km_per_s": 6.9, "lifetime_ps": 5.5, "percent_of_heat": 3.3}, {"branch": 2, "at": "q = (0, 0, 1/5)", "equivalent_wavevectors": 2, "frequency_cm-1": 24, "speed_km_per_s": 3.6, "lifetime_ps": 16, "percent_of_heat": 2.7}, {"branch": 1, "at": "q = (0, 1/5, 1/5)", "equivalent_wavevectors": 4, "frequency_cm-1": 36, "speed_km_per_s": 3.3, "lifetime_ps": 9.4, "percent_of_heat": 2.6}, {"branch": 2, "at": "q = (1/7, 1/5, 0)", "equivalent_wavevectors": 4, "frequency_cm-1": 35, "speed_km_per_s": 3.1, "lifetime_ps": 10, "percent_of_heat": 2.5}, {"branch": 3, "at": "q = (0, 1/5, 0)", "equivalent_wavevectors": 2, "frequency_cm-1": 55, "speed_km_per_s": 6.6, "lifetime_ps": 3.5, "percent_of_heat": 2.5}, {"branch": 1, "at": "q = (0, 1/5, 0)", "equivalent_wavevectors": 2, "frequency_cm-1": 23, "speed_km_per_s": 3.0, "lifetime_ps": 16, "percent_of_heat": 2.3}, {"branch": 2, "at": "q = (1/7, 0, 0)", "equivalent_wavevectors": 2, "frequency_cm-1": 28, "speed_km_per_s": 3.6, "lifetime_ps": 12, "percent_of_heat": 2.3}], "heat_capacity_weighted_anharmonic_linewidth_percent_of_frequency": 8.0, "cubic_forces_at_classical_thermal_displacements_percent_of_harmonic": 22, "four_phonon_percent_of_heat_carrying_phonons_scattering": 17, "tunnelling_percent_of_conductivity": 48}, "ground_state": {"method": "r²SCAN+U", "program": "dft", "energy_above_hull_meV_per_atom": 77, "magnetic_order": "ferromagnetic", "kind_of_order_is_decided_in_this_method": false}, "notes_on_the_results": {"notes": ["The direction of the lowest principal value lies 37° from the normal to a and b.", "The conductivity would be 12% higher without four-phonon scattering, and unchanged in the relaxation-time approximation.", "Our own correction for the longest sound waves, which phono3py's mesh samples poorly, gives 7% of the conductivity.", "The grains' walls are taken to scatter every phonon. The conductivity in grains includes 1.0 W/(m K) of tunnelling, which was calculated again with the walls' scattering added to the modes' widths. The values by axis within one grain include tunnelling.", "Tunnelling isn't calculated again for the mean values without four-phonon scattering and with one isotope of each element, but is held at 1.0 W/(m K).", "By the fitted force constants, the lowest optical mode at Γ is 61 cm⁻¹, moving the atoms mostly along b, with 49% of its kinetic energy on Ga, 38% on O (19% on O3 and 10% on O4) and 13% on V; and the lowest mode of the waves that double the cell, at q = (1/2, 1/2, 0), is 38 cm⁻¹, with 43% of its kinetic energy on Ga, 40% on O (18% on O3) and 18% on V. Under 40 cm⁻¹ the fit can be off by tens of cm⁻¹, and can hide a weak instability. A mode can be low because its atoms are heavy, so these shares needn't show which atom is held most loosely.", "At 600 K its phonons are strongly damped. Heat then also shifts their frequencies, which is left out, and can change the value by a third or more.", "A separate calculation of its harmonic spectrum, by frozen waves, found no imaginary mode at its own wavevectors.", "The remaining notes are on the crystal's structure and ground state.", "The magnetic order is undecided, since the lowest states are too close to rank with confidence.", "The gap depends on the order: in r²SCAN+U and on the same k-points, another state, with opposed spins and no net moment, has a gap that is 0.25 eV wider."]}, "run_times": {"this_property": ["Drawing of randomly displaced supercells: 3 s on 4 vCPUs (AMD EPYC).", "r²SCAN+U single point, 74 runs (spin-polarised): from 29 s (66 atoms, 2×2×2 k-mesh) to 4.0 min (110 atoms, 18 k-points) on 16 vCPUs, summing to 92 min.", "PBEsol+U single point, 4 runs (22 atoms, spin-polarised): from 9 s (24 k-points, light settings) to 17 s (45 k-points) on 4 vCPUs (AMD EPYC), summing to 52 s.", "PBEsol+U single point, 2 runs (22 atoms, spin-polarised): 17 s (144 k-points) and 20 s (192 k-points) on 16 vCPUs (AMD EPYC).", "PBEsol+U search for the lowest filling of the orbitals, 2 runs (22 atoms, 12 k-points, spin-polarised, light settings): 10 to 85 s each on 4 vCPUs (AMD EPYC).", "PBEsol+U relaxation (22 atoms, 72 k-points, spin-polarised, 7 steps): 25 s on 16 vCPUs (AMD EPYC).", "PBEsol+U single point with band energies, 2 runs (22 atoms, 144 k-points, spin-polarised): 18 s (bands at 32 k-points) and 29 s (bands at 166 k-points) on 16 vCPUs (AMD EPYC).", "PBEsol+U DFPT permittivity and Born charges with their ground state (22 atoms, 96 k-points, further k-points of its own for the field's response, spin-polarised): 87 s on 16 vCPUs (AMD EPYC).", "phono3py and FourPhonon, phonon Boltzmann transport with three-phonon scattering and randomly sampled four-phonon processes, after a fit of force constants to given forces (22 atoms, 350 three-phonon q-points): 7.3 min on 16 vCPUs (AMD EPYC).", "Together these used 28 vCPU-hours."]}}